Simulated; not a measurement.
{"formula": "TlCuTcF6", "space_group": "P312", "property": "electric field gradients and quadrupole couplings", "method": {"name": "r²SCAN", "program": "dft", "known_error": "In our tests on 74 crystals, none a known magnet or with a U, 83 quadrupole couplings lay typically 10% from the measured ones, but small ones can be far off, and in four salts with nearly degenerate d orbitals Fe's Mössbauer splittings were mostly 1.6 to 3 times too large."}, "notes": ["The gradients are for atoms at rest. Vzz is the tensor's principal value of largest size. A coupling is the size of eQVzz/h, for the isotope's tabulated quadrupole moment Q (Stone, IAEA, INDC(NDS)-0833, 2021).", "Spin–orbit coupling is left out, which can move the gradients at and beside Tl. In our tests it moved some heavy elements' by next to nothing, and Bi's in Bi₂Se₃ by over half.", "We haven't compared a gradient at Tl with measurement, so the known error doesn't cover it.", "The gradients are those of the magnetic state, whose order, uneven filling of the orbitals or slight distortion can give a site a gradient or an asymmetry that the structure's symmetry forbids. Where it makes a site's atoms differ, the largest is given. An NQR line leaves out the hyperfine field of that order, which would split it.", "The remaining notes are on the crystal's structure and ground state.", "r²SCAN can choose the wrong magnetic order, or give one to a crystal that really has none."], "caution": "The crystal's structure or ground state is in some doubt; see the notes after the results.", "structure": {"cell": {"a": 5.596, "c": 5.865}, "sites": [["Tl", "1a", 0, 0, 0], ["Cu", "1d", "1/3", "2/3", 0.5], ["Tc", "1f", "2/3", "1/3", 0.5], ["F", "6l", 0.386, 0.0328, 0.6845]], "relaxed_in": "r²SCAN", "starting_structure": "a calculated one from the Alexandria database"}, "values": {"sites": {"Tl": {"Vzz_1e21_V_per_m2": -5.45, "asymmetry": 0.0}, "Cu": {"Vzz_1e21_V_per_m2": 2.81, "asymmetry": 0.0, "Vzz_axis": "along c", "isotope": "63Cu", "quadrupole_coupling_size_MHz": 14.9, "highest_NQR_line_MHz": 7.46}, "Tc": {"Vzz_1e21_V_per_m2": 1.26, "asymmetry": 0.0, "isotope": "99Tc", "quadrupole_coupling_size_MHz": 3.93, "highest_NQR_line_MHz": 0.655}, "F": {"Vzz_1e21_V_per_m2": 9.32, "asymmetry": 0.54}}}, "ground_state": {"method": "r²SCAN", "program": "dft", "energy_above_hull_meV_per_atom": 98, "magnetic_order": "ferromagnetic", "kind_of_order_is_decided_in_this_method": false}, "notes_on_the_results": {"notes": ["By Löwdin's projections, Cu's d orbitals hold 9.85 electrons, and dxy + dx²−y² − (dxz + dyz)/2 − dz² is +0.02, with z along the axis of Vzz. These counts move charge from anions to cations, so they compare only between sites with like neighbours, and to about 0.03 electron. A positive imbalance makes Vzz more positive, but uneven p orbitals, which aren't counted, often outweigh it.", "The remaining notes are on the crystal's structure and ground state.", "The magnetic order is undecided, since the lowest states are too close to rank with confidence.", "Without a U, the gap in r²SCAN of a compound with moments on an open d shell can be several times too narrow."]}, "run_times": {"this_property": ["r²SCAN single point with electric field gradients (9 atoms, 392 k-points, spin-polarised): 2.5 min on 4 vCPUs (Intel Xeon).", "r²SCAN single point (9 atoms, 392 k-points, spin-polarised): 3.0 min on 4 vCPUs (Intel Xeon).", "Together these used 22 vCPU-minutes."]}}